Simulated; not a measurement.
{"formula": "Ga3AlN4", "space_group": "P-43m", "property": "point defect", "of": {"defect": "Ho on Ga's site"}, "method": {"name": "r²SCAN supercell at one k-point, searched from several starting structures in PBEsol, corrected for its size, and set against HSE06's band edges, with the 4f electrons of Ho held in the core, as many as Ho³⁺ has", "program": "VASP 6.6.1, with our DFT code for the band edges and the permittivity, and pydefect 0.10.1 for the correction", "known_error": "This sort of defect wasn't checked systematically, but donors' levels deeper than 0.1 eV were 0.4 eV from measured ones on average, and anion vacancies' 0.6 eV; any level at which the 4f shell of Ho gains or loses an electron is missing, and so is any charge that needs one, and localised holes were up to 0.8 eV too deep; formation energies were 0.5 eV off for Schottky and Frenkel pairs, nearly all in halides, and a like calculation of neutral oxygen vacancies was 0.8 eV off."}, "notes": ["The 4f electrons of Ho are held in the core, so any band edge, level or trapping that they would bring is left out.", "N₂ is taken as no richer than at 1000 K and 1 bar, and all else is at 0 K.", "An electron that might trap itself beside it wasn't sought. Only the nearest neighbours are listed, so longer bonds may be left out. HSE06 often makes so wide a gap too narrow, by a few tenths of an eV or, in the widest, by over 2 eV, so levels may lie further from one edge or both than is given, and one just inside the true gap may be missed. The edges' error also passes into the formation energies of charged states, and of those with a shallow or localised carrier.", "The remaining notes are on the crystal's structure and ground state.", "The gap in r²SCAN is typically 20 to 30% too narrow, by our tests."], "caution": "Some of these results are doubtful; see the notes after them.", "values": {"host_band_gap_eV": 3.63, "stable_charges": [1, 0], "transition_levels": [{"charges": "+1/0", "above_valence_band_eV": 0.16, "below_conduction_band_eV": 3.47, "kind": "hole localised at the defect"}], "formation_energy_with_fermi_level_at_valence_band_top_eV": {"+1": 1.76, "0": 1.92}, "formation_energy_with_fermi_level_in_mid_gap_eV": 1.92, "growth_for_these_energies": {"favours_the_defect": "most", "chemical_potentials_from_elements_at_0_K_eV": {"Ho": -3.06, "Ga": -0.28}, "in_equilibrium_with": ["the phases into which the crystal would decompose, in its place", "solid AlN from the Materials Project", "solid HoN from the Materials Project"]}, "unpaired_electrons_outside_4f_shells": {"+1": 1, "0": 0}, "capture_of_a_carrier": {"charge_before": 1, "captures": "electron", "zero_phonon_line_eV": 3.47, "relaxation_energy_eV": 0.52, "mean_phonon_energy_meV": 59, "huang_rhys_factor": 8.7, "classical_barrier_to_nonradiative_capture_eV": 4.23, "emission_peak_if_radiative_eV": 2.95, "emission_width_at_300_K_eV": 0.46}}, "structure": {"cell": {"a": 4.466}, "sites": [["Ga", "3c", 0, 0.5, 0.5], ["Al", "1a", 0, 0, 0], ["N", "4e", 0.2447, 0.2447, 0.2447]], "relaxed_in": "r²SCAN", "starting_structure": "a calculated one from the Open Quantum Materials Database"}, "ground_state": {"method": "r²SCAN", "program": "our DFT code", "energy_above_hull_meV_per_atom": 12, "magnetic_order": "none"}, "notes_on_the_results": {"notes": ["Charges from +2 to −2 were calculated, in a supercell of 72 atoms whose images lie 10.0 Å apart. There, at one mean-value k-point, away from Γ, VASP relaxed 14 defect structures with PBEsol, and then, with r²SCAN, the best at each charge that the defect held. A relaxation stops, often at its first step in the second functional, once it is predicted to gain under 4 meV more in the first or 8 meV in the second, and that gain is counted. One that runs out of steps may have up to 50 meV left. The size correction (after Kumagai and Oba) uses a static permittivity of 9.4.", "Aligned by the mean electrostatic potential, HSE06's valence-band top lies 0.59 eV below r²SCAN's, and its conduction-band bottom 0.24 eV above r²SCAN's, whose gap is 2.80 eV with the supercell's settings. Unless it is said below, a deep level stays put while those edges move, so its depth changes by that edge's shift.", "At the level (+1/0) the hole is localised on and around one N (one with 1 Al, 2 Ga and 1 Ho neighbours). Its energy is taken from the orbital that it empties, in the distorted cell with that orbital filled, since r²SCAN would spread it out, and moves with the valence-band top from r²SCAN to HSE06.", "At a charge of 0, it has 4 N at 2.18 Å, where Ga had 4 N at 1.95 Å. At a charge of +1 the defect has the localised hole. 38% of its orbital is on one N, with 24% on one Ho nearby. The N's bond to Al, of 1.86 Å, lengthens by 0.04 Å, its 2 bonds to Ga, of 1.92 Å, lengthen by 0.05 Å, and its bond to Ho, of 2.17 Å, lengthens by 0.03 Å.", "These energies put the crystal 12 meV per atom above its competing phases of other formulas, which is within the functional's error, so it is taken as level with them, which narrows the chemical potentials' range or fixes them.", "At a charge of +1 the defect can capture an electron from the conduction-band bottom, which frees 3.47 eV. The atoms then move, by 2.3 amu^½ Å in mass-weighted distance, and give 0.52 eV to phonons, so the emission peaks at 2.95 eV. Of that relaxation, 0.17 eV is the correction for the cell's size, mostly for the ions' polarisation beyond it. The motion and its forces are only those within the cell. By the forces that set off that motion, the phonons' mean energy is 59 meV, and so the Huang–Rhys factor is 8.7. That makes the band 0.41 eV wide at half its height in the cold, and 0.46 eV at 300 K. The two states' parabolas cross 4.2 eV up, which is the classical barrier to capture without light. Any error in HSE06's gap passes into these energies. Stiff modes rule the phonons' mean energy, so the Huang–Rhys factor is a lower bound. This isn't the light of a transition within Ho's own d or f shells, which wasn't calculated. In our tests in GaN, this method's emission peaks were 0.15 to 0.9 eV too low.", "With the Fermi level at the valence-band top, the formation energy is 4.52 eV at a charge of +2. By these runs that charge is never stable, and in a larger cell the defect may not keep it.", "The remaining notes are on the crystal's structure and ground state.", "Another structure of this formula, one from the Materials Project in space group Pm, lies 8 meV per atom below the crystal."]}, "run_times": {"this_property": ["Our DFT code, r²SCAN single point (8 atoms, 5×5×5 k-mesh): 5 s on 4 vCPUs (AMD EPYC).", "Our DFT code, HSE06 single point (8 atoms, 5×5×5 k-mesh): 6 s on 16 vCPUs (AMD EPYC).", "Our DFT code, r²SCAN single point with band energies (8 atoms, 256 k-points, bands at 4 k-points): 6 s on 4 vCPUs (AMD EPYC).", "Our DFT code, r²SCAN DFPT Γ-point phonons, permittivity and Born charges with their ground state (8 atoms, 256 k-points, further k-points of its own for the field's response): 11 s on 16 vCPUs (AMD EPYC).", "pydefect, finite-size charge corrections, 16 runs: 2 to 4 s each on 4 vCPUs (AMD EPYC), summing to 39 s.", "Its runs, timed or not, include those on the perfect crystal, and any on an element, but not those behind its hull of competing phases."]}}